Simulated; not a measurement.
{"material": "amorphous Si₈₅O₉H₆ at 2.171 g/cm³", "family": "covalent amorphous films", "design": {"base": "Si", "second": "H", "second_percent": 6, "third": "O", "third_percent": 9, "fourth": null, "fourth_percent": 0, "packing": 93}, "nominal_atomic_percent": {"H": 6.0, "O": 9.0, "Si": 85.0}, "method": "One cell of this glass, which learned potentials quenched from the melt and DFT then relaxed. One cell's values scatter about the glass's. Springs hindered gas molecules from forming while it was hot, and O from bonding to C or H. The density is an input. So fast a quench leaves far more dangling bonds than a real film has, and the composition may really crystallise or unmix. VASP then calculated the cells in r²SCAN+rVV10 at one k-point, without spin. A cell counts as relaxed if no force is over 0.15 eV/Å. A learned potential proposes how the ions follow a strain or a field, and directions in which it slides are pinned. That can leave one cell's modulus a fifth too high. The moduli are Voigt's averages, an upper bound. Neighbours are counted within 0.4 Å of the sum of their covalent radii but not across four-membered rings, and their means are over the atoms other than hydrogen. The mean bond length averages each kind of bond's median, and leaves out bonds to hydrogen. The formation energy is from the elements' crystals and molecules, whose runs had their own cutoff and k-meshes, with no correction. The electrons' responses are plain r²SCAN's. The spectrum is of independent electrons on a finer mesh, with the empty bands raised by HSE06's shift. The index is at 633 nm, from ε∞ in a finite field, with that spectrum's dispersion. A defect's absorption can pull a cell's index below √ε∞.", "check_against_measurements": {"summary": "Against measurements on deposited films, at their measured densities, this method's mean error, and its root-mean-square error in a change, were: Young's modulus 15% high and 31% (9 cases, and 4 with no value); index 31% high and 76% (10 cases, and 7 with no value); dielectric constant κ 4% low and 23% (13 cases, and 1 with no value). Over amorphous materials of all sorts, they were 1% high and 2% for 50 bond lengths, and 1% high and 13% for 53 coordination numbers. The index did no better than predicting no change. No formation energy or thermal conductivity was compared.", "properties": {"Young's modulus": {"bar": "missed, with an error in a change of 31%, against a bar of 22% and 143% for predicting no change", "least_change_taken_as_resolved": "37%"}, "dielectric constant κ": {"bar": "missed, with an error in a change of 23%, against a bar of 15% and 40% for predicting no change", "least_change_taken_as_resolved": "27%"}, "mean bond length": {"bar": "missed, with an error in a change of 2.7% among films, against a bar of 2% and 22% for predicting no change", "least_change_taken_as_resolved": "4%"}, "mean coordination number": {"bar": "missed, with an error in a change of 13% (15% among films), against a bar of 10% and 69% for predicting no change", "least_change_taken_as_resolved": "17%"}}, "failed": {"refractive index": "an error in a change of 76%, against a bar of 3.5% and 18% for predicting no change"}}, "atoms_in_the_cell": {"H": 6, "O": 9, "Si": 86}, "density_g_per_cm3": 2.171, "youngs_modulus_gpa": 101.416, "mean_coordination": 3.726, "mean_bond_length_angstrom": 2.302, "formation_energy_ev_per_atom": -0.122, "pressure_gpa": -2.496, "bulk_modulus_gpa": 59.348, "shear_modulus_gpa": 41.728, "hse06_gap_between_levels_at_gamma_ev": 0.457, "failures": ["It gave no response to a field. Its ε∞ was very uneven or far too large, as a level in the gap can make it, and is left out."], "structure_from_the_learned_potential": {"cubic_cell_side_angstrom": 12.519, "positions_angstrom": {"H": [[8.383, 11.606, 11.725], [11.241, 12.074, 6.224], [10.708, 2.982, 8.625], [4.864, 5.622, 11.542], [3.174, 11.618, 11.257], [11.421, 8.682, 5.021]], "O": [[9.571, 4.7, 3.573], [7.661, 6.41, 2.936], [7.175, 10.879, 3.312], [9.115, 12.49, 4.314], [10.071, 7.371, 3.38], [7.662, 11.082, 5.976], [9.228, 7.698, 5.823], [9.347, 9.843, 4.296], [9.703, 5.946, 1.248]], "Si": [[10.299, 9.34, 0.448], [1.819, 11.961, 4.859], [5.093, 8.941, 7.181], [3.022, 1.389, 8.491], [3.525, 5.773, 1.359], [2.188, 2.792, 3.435], [8.309, 11.081, 4.476], [3.65, 2.247, 1.782], [0.534, 1.179, 3.954], [11.682, 2.43, 9.624], [9.646, 6.968, 12.444], [1.54, 10.723, 6.796], [7.31, 12.03, 7.314], [6.747, 2.06, 4.173], [1.243, 2.95, 8.712], [6.748, 3.465, 0.063], [5.793, 1.505, 11.632], [5.101, 4.06, 1.76], [4.392, 7.907, 1.563], [2.71, 5.067, 6.37], [10.036, 8.414, 4.627], [12.381, 7.619, 10.238], [5.592, 9.574, 10.594], [5.669, 4.135, 4.013], [1.014, 8.692, 2.637], [7.843, 1.649, 10.218], [9.18, 9.983, 9.61], [6.272, 5.301, 11.143], [11.927, 0.096, 2.087], [7.476, 8.392, 9.812], [11.333, 0.166, 9.343], [8.927, 1.481, 3.592], [3.324, 7.803, 8.186], [2.735, 4.249, 10.08], [1.705, 6.365, 2.964], [2.353, 10.828, 10.278], [0.554, 3.77, 0.467], [0.536, 4.334, 2.857], [7.446, 7.226, 11.82], [10.878, 5.829, 10.569], [2.431, 8.971, 0.821], [5.226, 12.263, 0.96], [2.529, 10.29, 3.455], [12.175, 3.238, 4.837], [8.887, 11.304, 0.582], [11.126, 3.673, 11.569], [3.689, 2.143, 10.647], [9.252, 6.082, 2.799], [2.979, 11.215, 1.206], [1.81, 7.595, 11.542], [4.125, 12.322, 4.981], [9.871, 3.485, 4.691], [0.512, 4.251, 6.894], [8.102, 6.523, 6.176], [6.1, 5.181, 8.759], [4.417, 9.887, 5.002], [3.383, 8.72, 10.285], [1.037, 12.403, 0.411], [6.671, 1.698, 6.589], [9.195, 4.503, 6.835], [2.731, 6.973, 4.995], [4.354, 1.621, 6.541], [11.143, 5.467, 7.962], [11.91, 11.471, 7.419], [4.814, 7.831, 3.925], [5.416, 10.889, 8.488], [10.786, 9.528, 8.048], [5.032, 0.807, 3.05], [9.038, 2.567, 12.193], [12.127, 7.632, 7.857], [7.533, 3.284, 8.174], [2.079, 5.353, 12.072], [6.167, 8.9, 0.394], [1.597, 8.311, 6.688], [3.785, 5.496, 8.398], [11.892, 10.177, 1.912], [9.733, 0.904, 1.375], [3.126, 11.609, 8.29], [3.7, 3.391, 5.14], [0.157, 11.456, 10.907], [6.644, 6.283, 4.275], [6.781, 7.294, 7.869], [8.918, 12.287, 9.127], [6.926, 10.763, 1.652], [2.124, 1.939, 12.5], [11.256, 9.599, 10.827]]}}, "structure_relaxed_by_dft": {"cubic_cell_side_angstrom": 12.519, "positions_angstrom": {"H": [[8.426, 11.581, 11.705], [11.295, 12.138, 6.146], [10.7, 3.034, 8.629], [4.87, 5.663, 11.56], [3.206, 11.648, 11.245], [11.442, 8.645, 5.026]], "O": [[9.564, 4.649, 3.568], [7.663, 6.359, 2.901], [7.164, 10.798, 3.298], [9.089, 12.453, 4.286], [10.069, 7.315, 3.404], [7.632, 11.062, 5.965], [9.248, 7.646, 5.835], [9.329, 9.799, 4.325], [9.726, 5.908, 1.247]], "Si": [[10.28, 9.328, 0.551], [1.834, 12.006, 4.88], [5.085, 8.95, 7.199], [3.016, 1.402, 8.477], [3.531, 5.792, 1.345], [2.192, 2.805, 3.401], [8.292, 11.039, 4.467], [3.658, 2.273, 1.776], [0.539, 1.19, 3.963], [11.677, 2.439, 9.606], [9.669, 6.937, 12.455], [1.531, 10.737, 6.794], [7.309, 12.026, 7.302], [6.733, 2.054, 4.157], [1.243, 2.969, 8.704], [6.747, 3.468, 0.067], [5.799, 1.498, 11.633], [5.1, 4.085, 1.747], [4.394, 7.927, 1.556], [2.707, 5.09, 6.348], [10.053, 8.379, 4.637], [12.376, 7.668, 10.265], [5.577, 9.585, 10.566], [5.663, 4.129, 4.011], [1.03, 8.699, 2.71], [7.855, 1.633, 10.245], [9.235, 9.98, 9.614], [6.268, 5.307, 11.14], [11.945, 0.065, 2.099], [7.492, 8.412, 9.79], [11.338, 0.17, 9.299], [8.912, 1.451, 3.588], [3.306, 7.808, 8.183], [2.742, 4.247, 10.084], [1.718, 6.364, 2.963], [2.359, 10.843, 10.293], [0.565, 3.765, 0.48], [0.526, 4.351, 2.872], [7.477, 7.228, 11.792], [10.898, 5.834, 10.586], [2.409, 8.98, 0.854], [5.238, 12.227, 0.966], [2.528, 10.305, 3.509], [12.147, 3.248, 4.849], [8.908, 11.307, 0.579], [11.148, 3.669, 11.576], [3.695, 2.137, 10.636], [9.264, 6.036, 2.795], [2.981, 11.201, 1.238], [1.788, 7.611, 11.574], [4.143, 12.349, 4.978], [9.837, 3.457, 4.713], [0.511, 4.282, 6.88], [8.088, 6.509, 6.159], [6.091, 5.193, 8.763], [4.456, 9.911, 5.006], [3.363, 8.721, 10.278], [1.051, 12.403, 0.422], [6.66, 1.693, 6.582], [9.169, 4.491, 6.831], [2.744, 7.009, 4.986], [4.348, 1.641, 6.531], [11.111, 5.492, 7.973], [11.905, 11.505, 7.362], [4.839, 7.858, 3.913], [5.409, 10.915, 8.501], [10.748, 9.557, 7.934], [5.023, 0.815, 3.035], [9.061, 2.574, 12.206], [12.114, 7.681, 7.877], [7.516, 3.281, 8.18], [2.081, 5.355, 12.073], [6.167, 8.89, 0.366], [1.579, 8.333, 6.682], [3.774, 5.488, 8.388], [11.848, 10.118, 2.0], [9.738, 0.89, 1.38], [3.107, 11.615, 8.288], [3.682, 3.397, 5.121], [0.141, 11.45, 10.896], [6.65, 6.272, 4.242], [6.775, 7.313, 7.865], [8.921, 12.263, 9.125], [6.944, 10.737, 1.629], [2.134, 1.935, 12.5], [11.216, 9.617, 10.912]]}}, "run_times": ["melt and quenches on learned NEPs in LAMMPS, and an anneal on PET-MAD-S 1.6, 6 runs (101 to 105 atoms): 3,800 to 4,994 s each on 4 vCPUs (AMD EPYC).", "r²SCAN+rVV10 relaxation in VASP, 6 runs (101 to 105 atoms): 587 to 1,257 s each on 16 vCPUs (AMD EPYC, Intel Xeon).", "r²SCAN response to a field in VASP, with no result, 2 runs: 112 to 115 s each on 16 vCPUs (AMD EPYC).", "r²SCAN+rVV10 elastic constants in VASP, 6 runs (101 to 105 atoms): 1,267 to 2,237 s each on 16 vCPUs (AMD EPYC).", "HSE06 levels in VASP, 4 runs (101 to 105 atoms): 110 to 880 s each on 16 vCPUs (AMD EPYC, Intel Xeon).", "r²SCAN optical spectrum in VASP, 4 runs (101 to 105 atoms): 494 to 1,260 s each on 16 vCPUs (AMD EPYC, Intel Xeon).", "r²SCAN response to a field in VASP, 2 runs (101 to 105 atoms): 1,424 to 2,461 s each on 16 vCPUs (AMD EPYC).", "r²SCAN+rVV10 force constants in VASP, 2 runs (101 to 105 atoms): 781 to 1,034 s each on 16 vCPUs (AMD EPYC)."]}